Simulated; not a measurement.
{"property": "XPS core-level shifts at a defect", "host": "monoclinic ZrO₂", "formula": "ZrO2", "space_group": "P2_1/c", "defect": "Hf on a site of Zr next to an interstitial O", "symbol": "Hf_Zr–O_i(-2)", "charge": -2, "series": ["Core-level shifts of Hf in monoclinic ZrO₂", "Core-level shifts of the host's atoms around a guest on a site of Zr next to an interstitial O in monoclinic ZrO₂"], "method": "Every value is calculated by DFT, and not measured, in the plane-wave PAW program VASP 6.6.1. The cell has 144 sites, on a lattice from r²SCAN in our DFT code, with one mean-value k-point, a cutoff of 410 eV and the PAW files Hf_sv_GW, O and Zr_sv. The start is the lowest state of this charge in an earlier search of many sites, shapes and spins, in r²SCAN and HSE06. Its relaxation is in the meta-GGA r²SCAN, as a closed shell. That state's bonds, charges and core levels are used to choose at most three atoms, within 5.5 Å of the defect. On that structure, r²SCAN, the screened hybrid HSE06 and the GGA PBEsol give each one's binding energy as the difference of two total energies (ΔSCF), without and with a whole core hole. Its electron leaves the cell, the valence electrons relax, and the atoms and the other core electrons are held. The hole has no spin, and there is no spin–orbit coupling. Such an energy holds a constant of the PAW file, so only its shift is given, from a reference in the same supercell. Our own code aligns each cell with the perfect one by its far atoms' core levels, and takes out the potential of a charged defect's images, as Kumagai and Oba's point charges (Phys. Rev. B 89, 195205) in the crystal's calculated static permittivity. Bader charges are from critic2, with the smooth valence density summed in the whole density's basins, so they can differ from all-electron ones. The warm-ups start from neutral atoms' density, which in a charged cell draws a harmless warning from VASP's mixer (BRMIX).", "definitions": "A positive shift is to a higher binding energy. It's that between two peaks of one sample, with one Fermi level, in the limit of few defects. A defect that moves the Fermi level also moves all the peaks together, which isn't counted. A charged defect's own potential is counted, with no screening by free carriers or by a nearby defect of the other sign. The initial-state part is from the Kohn–Sham core level in the ground state, and the screening part is the rest, which is negative where the electrons screen the hole better than at the reference. The final state is the one that an SCF with a closed shell reached, and there are no satellites, widths or intensities. Few atoms lie beside a dilute defect, so a shift doesn't show that its peak could be seen. A small v is a vacancy.", "lab_check": "This method missed its lab check, whose mark was a mean miss of 25%. On 36 shifts of a host's atom with one or two known bonds changed, r²SCAN's mean miss was 0.63 eV, or 56% of the measured shifts' mean size (59% in HSE06 and 52% in PBEsol). Of the 34 that were measured at 0.3 eV or more, it gave 33 the right sign and 1 almost no shift, but it gave the smaller shift of Si–H in silicon the wrong sign. All are lines of O, C, Si, Ge or As, so no metal's line was checked, and none was measured at a lone defect in a bulk crystal. They are of the same bond at a surface, at an interface or in a film, where its strain, screening and charge differ. Our shift was too large in 13 of the 14 where our defect was charged (mostly O–H), and too small in 15 of the 22 where it was neutral. On 6 shifts between two forms of a guest, mostly in heavily doped or implanted samples, r²SCAN's mean miss was 2.55 eV (89%), with every sign right. Most of that miss is from two shifts in SiO₂ between forms of opposite charge, which it made about 2.5 times too large.", "known_error": "In our tests in r²SCAN, a cell about twice as large moved 35 shifts at 16 charged defects by a mean 0.02 eV (1.5% of their mean size) and at most 0.08, and 12 shifts at 6 neutral ones by a mean 0.04 eV (6%) and at most 0.15, at a deep defect in silicon. A cutoff of 600 eV with harder PAW files for the light elements moved 20 shifts by a mean 0.01 eV (0.7%). Like atoms' core levels in the perfect cells differ by up to 0.04 eV, and mostly by under 0.01, so a shift of under 0.1 eV means little. Searching 61 defects again, with three times the random moves, found a lower state at 7 of their 183 stable charges (4%).", "notes": ["In our tests on a few gas molecules, this PAW file for Hf, with its frozen core, made Hf 4f shifts from the HfO₂ molecule's line about 0.3 eV (19%) larger than all-electron ΔSCF's in PySCF."], "lines": [{"line": "Hf 4f", "atom": "Hf1", "which": "the defect's own Hf", "neighbours_in_r²SCAN": "7 O at 2.04 to 2.33 Å", "Bader_charge_in_r²SCAN_e": 2.62, "against": "the line of Hf_Zr(0) in the same crystal", "shift_eV": {"r²SCAN": -0.36, "HSE06": -0.36, "PBEsol": -0.35}, "agreement_between_methods": "The three methods agree on the sign. They span 0.01 eV, or 3% of their mean size.", "parts_in_r²SCAN_eV": {"initial_state": -0.33, "screening": -0.03}, "alignment_and_images_included_in_r²SCAN_eV": -0.25, "reference_sites_in_r²SCAN": [{"neighbours": "7 O at 2.04 to 2.25 Å", "Bader_charge_e": 2.65}]}, {"line": "O 1s", "atom": "O2", "which": "part of the defect itself, on no site of O's own or sharing one", "neighbours_in_r²SCAN": "3 Zr at 2.09 to 2.19 Å and 5 O at 2.36 to 2.62 Å", "Bader_charge_in_r²SCAN_e": -1.28, "against": "the mean line of O's sites in the perfect crystal", "shift_eV": {"r²SCAN": -1.34, "HSE06": -1.39, "PBEsol": -1.26}, "agreement_between_methods": "The three methods agree on the sign. They span 0.13 eV, or 10% of their mean size.", "parts_in_r²SCAN_eV": {"initial_state": -1.15, "screening": -0.19}, "alignment_and_images_included_in_r²SCAN_eV": -0.25, "reference_sites_in_r²SCAN": [{"share": 0.5, "neighbours": "4 Zr at 2.15 to 2.27 Å", "Bader_charge_e": -1.36, "shift_from_the_mean_eV": 0.22}, {"share": 0.5, "neighbours": "3 Zr at 2.05 to 2.16 Å", "Bader_charge_e": -1.3, "shift_from_the_mean_eV": -0.22}]}, {"line": "Zr 3d", "atom": "Zr7", "which": "the Zr whose bonds the defect changes most, or one of several such, which is on or near a site of its own, 2.1 Å from the nearest part of the defect", "neighbours_in_r²SCAN": "8 O at 2.07 to 2.40 Å", "Bader_charge_in_r²SCAN_e": 2.63, "against": "the line of Zr in the perfect crystal", "shift_eV": {"r²SCAN": -0.59, "HSE06": -0.63, "PBEsol": -0.57}, "agreement_between_methods": "The three methods agree on the sign. They span 0.06 eV, or 10% of their mean size.", "parts_in_r²SCAN_eV": {"initial_state": -0.5, "screening": -0.09}, "alignment_and_images_included_in_r²SCAN_eV": -0.25, "reference_sites_in_r²SCAN": [{"neighbours": "7 O at 2.05 to 2.27 Å", "Bader_charge_e": 2.66}]}], "structure_in_r²SCAN": {"shape": "One Hf lies on a 7-fold site of Zr, with 7 O at 2.04 to 2.33 Å. One O lies between the sites, with 3 Zr at 2.09 to 2.19 Å and 5 O at 2.36 to 2.62 Å. Those two atoms are 3.33 Å apart. Of the host's other atoms, these have drawn together: Zr–O from 3.74 to 2.75 Å.", "largest_force_eV_per_Å": 0.03, "triplet_above_the_closed_shell_at_this_structure_and_k_point_eV": 4.01, "nearest_and_most_shifted_atoms": {"columns": "atom, x, y and z (Å from the defect's middle), Bader charge (e), and initial-state shift (eV; Hf 4f, O 1s and Zr 3d) from its own site in the perfect crystal, or for one of the defect's own atoms from its reference", "rows": ["Hf1 0.170 0.016 1.654 +2.62 -0.33", "O2 -0.169 -0.016 -1.654 -1.28 -1.15", "O3 -1.141 -1.203 2.634 -1.27 -0.43", "O4 -1.450 1.193 1.202 -1.30 -0.28", "Zr5 -1.988 0.384 -0.700 +2.64 -0.23", "O6 1.699 -0.971 0.601 -1.36 -0.29", "Zr7 0.468 -1.970 -1.113 +2.63 -0.50", "O8 -0.907 -1.197 0.253 -1.28 -0.75", "O9 0.831 1.553 3.003 -1.36 -0.25", "O10 1.307 -0.976 3.242 -1.36 -0.17", "Zr11 0.896 0.083 -3.567 +2.65 -0.38", "O12 1.234 1.642 0.370 -1.36 -0.36", "O13 0.002 -1.772 -3.291 -1.28 -0.55", "O14 -1.257 2.254 -1.284 -1.29 -0.50", "O15 1.742 1.637 -2.279 -1.35 -0.36", "O16 2.237 -0.986 -2.031 -1.36 -0.53", "O17 2.590 -1.011 -4.659 -1.36 -0.45", "O18 -3.850 1.641 0.353 -1.36 -0.58"]}, "references": {"Hf_Zr(0)": "One Hf lies on a 7-fold site of Zr, with 7 O at 2.04 to 2.25 Å."}, "primitive_cell_Å": ["5.1534 0.0000 -0.0098", "0.0000 5.2249 0.0000", "-0.8617 0.0000 5.2606"], "supercell_matrix": [[-1, -2, -1], [1, -2, 1], [-2, 1, 1]], "nearest_image_Å": 12.5}, "run_times": ["r²SCAN relaxation in VASP, with core levels and a triplet's single point, 2 runs (144 to 145 atoms): 529 to 1,245 s each on 16 vCPUs (AMD EPYC).", "r²SCAN relaxation of the perfect cell in VASP, with core levels and Bader charges (144 atoms): 405 s on 16 vCPUs (AMD EPYC).", "r²SCAN single point in VASP, and its Bader charges in critic2, 3 runs (144 to 145 atoms): 200 to 329 s each on 16 vCPUs (AMD EPYC, Intel Xeon).", "r²SCAN single points without a core hole and with each, in VASP, from a semilocal warm-up, 4 runs (144 to 145 atoms): 525 to 1,933 s each on 16 vCPUs (AMD EPYC, Intel Xeon).", "HSE06 single point without a core hole, in VASP, from a semilocal warm-up, 3 runs (144 to 145 atoms): 1,310 to 1,439 s each on 16 vCPUs (AMD EPYC).", "HSE06 single point with a core hole, in VASP, from a semilocal warm-up, 7 runs (144 to 145 atoms): 842 to 1,467 s each on 16 vCPUs (AMD EPYC, Intel Xeon).", "PBEsol single points without a core hole and with each, in VASP, from a semilocal warm-up, 4 runs (144 to 145 atoms): 236 to 523 s each on 16 vCPUs (AMD EPYC, Intel Xeon).", "PBEsol single point without a core hole, in VASP, from a semilocal warm-up (144 atoms): 140 s on 16 vCPUs (AMD EPYC)."]}